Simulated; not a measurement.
{"reaction": "AlMe2Et → AlHMe2 + C2H4", "what": "β-Hydride elimination from Et in ethyldimethylaluminium, in the gas", "ligands": {"Me": "methyl", "Et": "ethyl"}, "about": "Each species is calculated as one uncharged molecule in vacuum, in its lowest form found, whatever its form in a real solid, liquid or vapour. Molecules are chosen to fill series, and some have never been made.", "series": ["β-Hydride elimination from Et in MMe2Et, in the gas", "β-Hydride elimination from X in AlMe2X, in the gas", "β-Hydride elimination from Et in AlEtZ2, in the gas"], "method": {"program": "The DFT code, in Gaussian basis sets, with all electrons and scalar relativity (X2C).", "structures": "Shapes, conformers and spins were searched with the learned potential OrbMol-v2. The lowest few of each spin were then relaxed in PBE0-D3(BJ), which also gave the harmonic vibrations. That used x2c-TZVPPall on C and H, and the energies' basis on other atoms.", "energies": "Single points on those structures, each with a search for lower electronic states, in x2c-TZVPPall (quadruple zeta from K on) with added diffuse functions, and with no counterpoise correction. Open shells are unrestricted, and so is a singlet where that lowers it. Each species has the spin that is lowest in ωB97M-V, which is the main method. ωB97M(2) is a double hybrid.", "CCSD(T)": "On restricted Hartree–Fock orbitals, in x2c-TZVPPall, plus MP2's change on going to x2c-QZVPPall with added diffuse functions. Hf to Hg instead have cc-pwCVTZ-PP and cc-pwCVQZ-PP, with core potentials. The valence is correlated, with any shells just under it, and the rest is frozen. It isn't extrapolated to a complete basis.", "thermal_terms": "An ideal gas at 1 bar, of rigid rotors with PBE0-D3(BJ)'s unscaled harmonic vibrations. The entropy of modes under about 100 cm⁻¹ is damped by Grimme's formula. Only one conformer counts, so entropies and free energies of floppy molecules are rough. All the methods share these terms, and the spin–orbit shift.", "charges_and_bond_orders": "Intrinsic charges and spin populations come from the DFT code's own form of intrinsic atomic orbitals, and bond orders are Wiberg–Mayer indices in similar orbitals.", "spin_orbit_coupling": "Only degenerate radicals' first-order lowering is counted, from their PBE0 orbitals, or for a free atom from the DFT code's built-in PBE atom."}, "check_against_measurements": "This kind of step is unchecked, as the check had no such case. On 16 measured enthalpies of reductive elimination (of H2, CH4, SiH4 or a halogen, mostly from groups 13 and 14), ωB97M-V is off by a mean of 11 kJ/mol (3.7%), and passes the marks that were set beforehand.", "check_of_the_search": "Of 139 random reactions that were searched again, with 2.5 times the effort and other random starts, 0 of 263 species and 2 of 32 saddles came out over 4 kJ/mol lower. The largest fall in a barrier was 41 kJ/mol (13%). The reaction enthalpies moved by a mean of 0.1 kJ/mol (0.04%). That leaves out 1 whose repeat hadn't ended.", "products_less_reactants": {"enthalpy_at_298_K_kJ_per_mol": {"ωB97M-V": 120.6, "PBE0-D3(BJ)": 134.1, "r²SCAN-D4": 126.8, "ωB97M(2)": 120.0, "CCSD(T)": 115.0}, "agreement": "The 5 values agree on its sign. They span 19 kJ/mol, or 16% of ωB97M-V's.", "its_parts_kJ_per_mol": {"ωB97M-V electronic energy": 136.7, "spin–orbit shift": 0.0, "PBE0-D3(BJ) zero-point energy": -17.9, "heating to 298 K": 1.8}, "PBE0-D3(BJ)_entropy_at_298_K_J_per_mol_K": 136, "ωB97M-V_Gibbs_energy_at_1_bar_kJ_per_mol": {"298 K": 80, "500 K": 51, "700 K": 23}, "D3(BJ)_dispersion's_part_of_PBE0's_value_kJ_per_mol": 8.1}, "barrier": {"path": "One step, in the reactant's spin, in which a hydrogen moves from the ligand's β carbon to the centre, through a four-membered ring. No other mechanism was searched, and one may be faster.", "search": "It's the lowest found in 16 tries with the learned potential OrbMol-v2, refined in PBE0-D3(BJ). Only the potential's own saddle, which lies close by, was followed downhill to both sides.", "check_against_measurements": "A check on 9 measured activation energies (of β-hydride elimination from alkyls of B, Al and Ga, and of the decay of SiH4, Si2H6 and GeH4) missed its marks, as only 5 gave a saddle in PBE0. With ωB97M-V added for such saddles, 9 of the same cases give one, and ωB97M-V is off by a mean of 10 kJ/mol (6.3%), and most on Si2H6, whose saddle lies under its products. Its changes between like molecules are 83% off, and too few are clear for a verdict.", "from_the_separate_reactants_to_the_saddle_without_tunnelling": {"enthalpy_at_298_K_kJ_per_mol": {"ωB97M-V": 129.4, "PBE0-D3(BJ)": 122.8, "r²SCAN-D4": 111.1, "ωB97M(2)": 133.9, "CCSD(T)": 131.8}, "agreement": "The 5 values agree on its sign. They span 23 kJ/mol, or 18% of ωB97M-V's.", "its_parts_kJ_per_mol": {"ωB97M-V electronic energy": 141.2, "spin–orbit shift": 0.0, "PBE0-D3(BJ) zero-point energy": -8.4, "heating to 298 K": -3.4}, "PBE0-D3(BJ)_entropy_at_298_K_J_per_mol_K": -32, "ωB97M-V_Gibbs_energy_at_1_bar_kJ_per_mol": {"298 K": 139, "500 K": 143, "700 K": 147}, "D3(BJ)_dispersion's_part_of_PBE0's_value_kJ_per_mol": -2.0}, "saddle_in_PBE0-D3(BJ)": {"imaginary_wavenumber_cm⁻¹": 611, "breaking": [{"bond": "C–H", "length_Å": 1.759, "order": 0.27}, {"bond": "Al–C", "length_Å": 2.163, "order": 0.41}], "forming": [{"bond": "Al–H", "length_Å": 1.67, "order": 0.55}], "moving_hydrogen's_intrinsic_charge_e": -0.16, "centre's_intrinsic_charge_e": 0.98, "atoms_Å": "Al 0.000 0.000 0.000; C -0.841 -1.324 1.179; H -1.396 -2.073 0.607; H -1.547 -0.851 1.867; H -0.100 -1.852 1.784; C -0.866 1.148 -1.334; H -1.569 1.841 -0.865; H -0.137 1.748 -1.884; H -1.428 0.559 -2.064; C 2.278 -0.098 -0.118; C 1.654 -0.985 -0.985; H 2.686 0.836 -0.482; H 1.158 0.863 0.837; H 2.698 -0.443 0.818; H 1.560 -2.028 -0.712; H 1.548 -0.730 -2.031"}}, "rates": {"method": "Transition-state theory for this one path, with no tunnelling or recrossing. It's capped where the step or its reverse would outrun the collisions of hard spheres 5 Å across. It's the forward rate alone, in the high-pressure limit, so a small molecule at a reactor's pressure can be far slower, and a surface far faster. The rates aren't checked against measurements, and an error of 10 kJ/mol changes one 8-fold at 300 °C. The methods share their entropies, whose error can be tenfold too, and isn't in the spread.", "200 °C": {"log10_of_the_rate_per_s": {"ωB97M-V": -2.7, "PBE0-D3(BJ)": -2.0, "r²SCAN-D4": -0.7, "ωB97M(2)": -3.2, "CCSD(T)": -3.0}, "spread_across_methods_in_powers_of_ten": 2.5, "in_ωB97M-V": {"set_by": "the saddle", "ΔH_kJ_per_mol": 129, "log10_of_the_prefactor_of_exp(−ΔH/RT)_per_s": 11.5}}, "300 °C": {"log10_of_the_rate_per_s": {"ωB97M-V": -0.1, "PBE0-D3(BJ)": 0.5, "r²SCAN-D4": 1.6, "ωB97M(2)": -0.5, "CCSD(T)": -0.3}, "spread_across_methods_in_powers_of_ten": 2.1, "in_ωB97M-V": {"set_by": "the saddle", "ΔH_kJ_per_mol": 128, "log10_of_the_prefactor_of_exp(−ΔH/RT)_per_s": 11.6}}, "400 °C": {"log10_of_the_rate_per_s": {"ωB97M-V": 1.8, "PBE0-D3(BJ)": 2.3, "r²SCAN-D4": 3.2, "ωB97M(2)": 1.5, "CCSD(T)": 1.6}, "spread_across_methods_in_powers_of_ten": 1.8, "in_ωB97M-V": {"set_by": "the saddle", "ΔH_kJ_per_mol": 128, "log10_of_the_prefactor_of_exp(−ΔH/RT)_per_s": 11.7}}}, "species": [{"species": "AlMe2Et", "name": "ethyldimethylaluminium", "formula": "C4H11Al", "spin": "singlet", "starts_relaxed": {"by the learned potential": 24, "by DFT, until clearly higher": 2}, "in_PBE0-D3(BJ)": {"bonds_to_the_centre": [{"ligand": "Me", "count": 2, "distances_Å": {"Al–C": 1.958}, "bond_order": 0.83, "relaxed_force_constant_N_per_m": 225, "ligand's_intrinsic_charge_e": -0.39}, {"ligand": "Et", "count": 1, "distances_Å": {"Al–C": 1.965}, "bond_order": 0.81, "relaxed_force_constant_N_per_m": 219, "ligand's_intrinsic_charge_e": -0.38}], "angles_degrees": {"C–Al–C": [120]}, "centre's_charge_e": {"intrinsic": 1.17, "Bader": 2.29}, "dipole_moment_D": 0.1, "highest_filled_level_eV": -7.08, "orbital_gap_eV": 6.63, "zero_point_energy_kJ_per_mol": 353.7, "entropy_at_298_K_J_per_mol_K": 399, "strongest_harmonic_infrared_bands_[cm⁻¹,km/mol]": [[684, 75], [704, 119], [748, 157], [1216, 69], [3029, 60]], "atoms_Å": "Al 0.000 0.000 0.000; C -1.212 -1.406 0.624; H -1.972 -1.634 -0.131; H -1.759 -1.080 1.515; H -0.702 -2.338 0.874; C -0.721 1.736 -0.547; H -0.802 2.397 0.323; H -0.079 2.249 -1.268; H -1.724 1.660 -0.975; C 2.795 0.810 -0.626; C 1.940 -0.307 -0.030; H 2.540 0.997 -1.672; H 2.650 1.755 -0.097; H 3.865 0.583 -0.593; H 2.254 -0.511 1.003; H 2.128 -1.253 -0.555"}}, {"species": "AlHMe2", "name": "hydridodimethylaluminium (DMAH)", "formula": "C2H7Al", "spin": "singlet", "starts_relaxed": {"by the learned potential": 16, "by DFT, until clearly higher": 1}, "in_PBE0-D3(BJ)": {"bonds_to_the_centre": [{"ligand": "H", "count": 1, "distances_Å": {"Al–H": 1.593}, "bond_order": 0.9, "relaxed_force_constant_N_per_m": 203, "ligand's_intrinsic_charge_e": -0.25}, {"ligand": "Me", "count": 2, "distances_Å": {"Al–C": 1.953}, "bond_order": 0.84, "relaxed_force_constant_N_per_m": 229, "ligand's_intrinsic_charge_e": -0.39}], "angles_degrees": {"C–Al–C": [121], "C–Al–H": [119, 120]}, "centre's_charge_e": {"intrinsic": 1.03, "Bader": 2.27}, "dipole_moment_D": 0.67, "highest_filled_level_eV": -7.76, "orbital_gap_eV": 6.87, "zero_point_energy_kJ_per_mol": 201.6, "entropy_at_298_K_J_per_mol_K": 316, "strongest_harmonic_infrared_bands_[cm⁻¹,km/mol]": [[710, 130], [740, 80], [776, 264], [1216, 54], [1884, 245]], "atoms_Å": "Al 0.000 0.000 0.000; H -1.112 -0.915 -0.681; C -0.494 1.126 1.518; H -1.527 1.475 1.458; H 0.158 1.996 1.629; H -0.413 0.551 2.447; C 1.837 -0.031 -0.665; H 2.546 -0.225 0.146; H 2.001 -0.779 -1.443; H 2.112 0.944 -1.080"}}, {"species": "C2H4", "name": "ethylene", "formula": "C2H4", "smiles": "C=C", "spin": "singlet"}], "run_times": ["search over shapes, conformers and spins, with the learned potential OrbMol-v2, 3 runs (6 to 16 atoms): 14 to 60 s each on 4 vCPUs (AMD EPYC).", "PBE0-D3(BJ) relaxations and vibrations, in the DFT code, 3 runs (6 to 16 atoms): 10 to 99 s each on 4 vCPUs (AMD EPYC).", "single points in four functionals, with PBE0's charges and bond orders, in the DFT code, 4 runs (6 to 16 atoms): 17 to 90 s each on 4 vCPUs (AMD EPYC).", "CCSD(T) in a triple-zeta basis, and MP2 in a quadruple-zeta one, in the DFT code, 2 runs (16 atoms): 47 to 55 s each on 16 vCPUs (AMD EPYC).", "CCSD(T) in a triple-zeta basis, and MP2 in a quadruple-zeta one, in the DFT code (10 atoms): 8 s on 8 vCPUs (AMD EPYC).", "CCSD(T) in a triple-zeta basis, and MP2 in a quadruple-zeta one, in the DFT code (6 atoms): 5 s on 4 vCPUs (AMD EPYC).", "search for the saddle point, with the learned potential OrbMol-v2 (16 atoms): 138 s on 4 vCPUs (AMD EPYC).", "PBE0-D3(BJ) saddle search and vibrations, in the DFT code (16 atoms): 75 s on 4 vCPUs (AMD EPYC)."]}